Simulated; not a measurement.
{"reaction": "Co(CO)2(NO)(PEt3) → Co(CO)2(NO) + PEt3", "what": "Loss of PEt3 from dicarbonyl(nitrosyl)(triethylphosphine)cobalt as a neutral molecule, in the gas", "ligands": {"CO": "carbonyl", "NO": "nitrosyl", "PEt3": "triethylphosphine"}, "about": "Each species is calculated as one uncharged molecule in vacuum, in its lowest form found, whatever its form in a real solid, liquid or vapour. Molecules are chosen to fill series, and some have never been made.", "series": ["Loss of L from Co(CO)2(NO)L as a neutral molecule, in the gas"], "method": {"program": "The DFT code, in Gaussian basis sets, with all electrons and scalar relativity (X2C).", "structures": "Shapes, conformers and spins were searched with the learned potential OrbMol-v2. The lowest few of each spin were then relaxed in PBE0-D3(BJ), which also gave the harmonic vibrations. That used x2c-TZVPPall on C and H, and the energies' basis on other atoms.", "energies": "Single points on those structures, each with a search for lower electronic states, in x2c-TZVPPall (quadruple zeta from K on) with added diffuse functions, and with no counterpoise correction. Open shells are unrestricted, and so is a singlet where that lowers it. Each species has the spin that is lowest in ωB97M-V, which is the main method. ωB97M(2) is a double hybrid. Its second-order term can fail badly for a partly filled d shell, above all in the first row.", "thermal_terms": "An ideal gas at 1 bar, of rigid rotors with PBE0-D3(BJ)'s unscaled harmonic vibrations. The entropy of modes under about 100 cm⁻¹ is damped by Grimme's formula. Only one conformer counts, so entropies and free energies of floppy molecules are rough. All the methods share these terms, and the spin–orbit shift.", "charges_and_bond_orders": "Intrinsic charges and spin populations come from the DFT code's own form of intrinsic atomic orbitals, and bond orders are Wiberg–Mayer indices in similar orbitals.", "spin_orbit_coupling": "Only degenerate radicals' first-order lowering is counted, from their PBE0 orbitals, or for a free atom from the DFT code's built-in PBE atom."}, "check_against_measurements": "On 25 measured binding enthalpies of neutral ligands (mostly CO on transition metals, and amines and ethers on group 13), ωB97M-V is off by a mean of 13 kJ/mol (12%), and misses the marks that were set beforehand. Its changes between like molecules are 52% off, and 23 of the 27 clear ones have the right sign. The other methods' mean errors are PBE0-D3(BJ) 14% (a miss), r²SCAN-D4 17% (a miss), ωB97M(2) 27% (a miss), CCSD(T) 9.9% on 18. CCSD(T)'s leaves out 2 cases with a free Cu atom or opposed spins, withheld by a rule made after this check showed that such values can be far off.", "check_of_the_search": "Of 139 random reactions that were searched again, with 2.5 times the effort and other random starts, 0 of 263 species and 2 of 32 saddles came out over 4 kJ/mol lower. The largest fall in a barrier was 41 kJ/mol (13%). The reaction enthalpies moved by a mean of 0.1 kJ/mol (0.04%). That leaves out 1 whose repeat hadn't ended.", "doubts": ["Some of these results are doubtful; see the notes after them."], "products_less_reactants": {"enthalpy_at_298_K_kJ_per_mol": {"ωB97M-V": 162.7, "PBE0-D3(BJ)": 184.7, "r²SCAN-D4": 221.5, "ωB97M(2)": 311.6}, "agreement": "The 4 values agree on its sign. They span 149 kJ/mol, or 92% of ωB97M-V's.", "no_value": {"CCSD(T)": "A species has opposed spins, which this run wasn't set up to hold."}, "its_parts_kJ_per_mol": {"ωB97M-V electronic energy": 172.0, "spin–orbit shift": 0.0, "PBE0-D3(BJ) zero-point energy": -9.7, "heating to 298 K": 0.4}, "PBE0-D3(BJ)_entropy_at_298_K_J_per_mol_K": 191, "ωB97M-V_Gibbs_energy_at_1_bar_kJ_per_mol": {"298 K": 106, "500 K": 64, "700 K": 23}, "D3(BJ)_dispersion's_part_of_PBE0's_value_kJ_per_mol": 32.4}, "the_broken_bond_in_PBE0-D3(BJ)": {"ligand": "PEt3", "distances_Å": {"Co–P": 2.19}, "bond_order": 0.39, "relaxed_force_constant_N_per_m": 141, "ligand's_intrinsic_charge_e": 0.25, "ligand's_Bader_charge_e": 0.29, "electronic_energy_to_part_the_unrelaxed_fragments_kJ_per_mol": 212, "their_relaxation_afterwards_kJ_per_mol": {"the rest": -14, "the ligand": -5}}, "ceilings_on_the_rate": {"method": "A rough ceiling, as no path was searched: the equilibrium constant, times the rate at which the two products would rejoin if every collision of hard spheres 5 Å across did so, and at most kT/h. A barrier to rejoining, a change of spin or the need to line up makes the real rate lower, perhaps by powers of ten. It's the forward rate alone, in the high-pressure limit, so a small molecule at a reactor's pressure can be far slower, and a surface far faster. The rates aren't checked against measurements, and an error of 10 kJ/mol changes one 8-fold at 300 °C. The methods share their entropies, whose error can be tenfold too, and isn't in the spread.", "200 °C": {"log10_of_the_rate_per_s": {"ωB97M-V": 2.0, "PBE0-D3(BJ)": -0.5, "r²SCAN-D4": -4.5, "ωB97M(2)": -14.5}, "spread_across_methods_in_powers_of_ten": 16.4, "in_ωB97M-V": {"set_by": "the products' parting", "ΔH_kJ_per_mol": 161, "log10_of_the_prefactor_of_exp(−ΔH/RT)_per_s": 19.7}}, "300 °C": {"log10_of_the_rate_per_s": {"ωB97M-V": 5.2, "PBE0-D3(BJ)": 3.2, "r²SCAN-D4": -0.2, "ωB97M(2)": -8.4}, "spread_across_methods_in_powers_of_ten": 13.6, "in_ωB97M-V": {"set_by": "the products' parting", "ΔH_kJ_per_mol": 160, "log10_of_the_prefactor_of_exp(−ΔH/RT)_per_s": 19.7}}, "400 °C": {"log10_of_the_rate_per_s": {"ωB97M-V": 7.4, "PBE0-D3(BJ)": 5.7, "r²SCAN-D4": 2.8, "ωB97M(2)": -4.2}, "spread_across_methods_in_powers_of_ten": 11.6, "in_ωB97M-V": {"set_by": "the products' parting", "ΔH_kJ_per_mol": 158, "log10_of_the_prefactor_of_exp(−ΔH/RT)_per_s": 19.7}}}, "species": [{"species": "Co(CO)2(NO)(PEt3)", "name": "dicarbonyl(nitrosyl)(triethylphosphine)cobalt", "formula": "C8H15CoNO3P", "spin": "singlet", "⟨S²⟩_in_ωB97M-V": 0.5, "starts_relaxed": {"by the learned potential": 32, "by DFT, until clearly higher": 3}, "in_PBE0-D3(BJ)": {"bonds_to_the_centre": [{"ligand": "CO", "count": 2, "distances_Å": {"Co–C": 1.774}, "bond_order": 0.75, "relaxed_force_constant_N_per_m": 264, "ligand's_intrinsic_charge_e": -0.25}, {"ligand": "NO", "count": 1, "distances_Å": {"Co–N": 1.639}, "bond_order": 1.05, "relaxed_force_constant_N_per_m": 313, "ligand's_intrinsic_charge_e": -0.35}, {"ligand": "PEt3", "count": 1, "distances_Å": {"Co–P": 2.19}, "bond_order": 0.39, "relaxed_force_constant_N_per_m": 141, "ligand's_intrinsic_charge_e": 0.25}], "angles_degrees": {"C–Co–C": [103], "C–Co–N": [121], "C–Co–P": [100], "N–Co–P": [110]}, "centre's_charge_e": {"intrinsic": 0.6, "Bader": 0.57}, "centre's_intrinsic_spin_population": 0.72, "dipole_moment_D": 5.0, "highest_filled_level_eV": -6.04, "orbital_gap_eV": 4.92, "zero_point_energy_kJ_per_mol": 592.9, "entropy_at_298_K_J_per_mol_K": 588, "strongest_harmonic_infrared_bands_[cm⁻¹,km/mol]": [[613, 80], [1881, 1186], [2078, 1002], [2118, 580], [3131, 70]], "atoms_Å": "Co 0.000 0.000 0.000; C -0.394 -1.676 -0.426; O -0.652 -2.761 -0.671; C -0.446 0.894 -1.465; O -0.747 1.489 -2.392; N 1.383 0.355 0.804; O 2.324 0.632 1.423; C -3.784 -0.332 -0.473; C -3.324 0.801 0.430; P -1.725 0.479 1.262; C -2.168 -0.793 2.503; C -0.999 -1.213 3.379; C -1.496 1.979 2.287; C -1.142 3.218 1.480; H -3.948 -1.255 0.085; H -3.046 -0.540 -1.249; H -4.723 -0.074 -0.965; H -3.189 1.714 -0.156; H -4.070 1.021 1.199; H -2.544 -1.652 1.943; H -2.999 -0.412 3.106; H -1.295 -2.016 4.056; H -0.167 -1.572 2.771; H -0.632 -0.386 3.988; H -0.691 1.750 2.989; H -2.406 2.135 2.876; H -1.938 3.491 0.785; H -0.975 4.071 2.139; H -0.234 3.055 0.899"}}, {"species": "Co(CO)2(NO)", "name": "dicarbonyl(nitrosyl)cobalt", "formula": "C2CoNO3", "spin": "singlet", "⟨S²⟩_in_ωB97M-V": 1.048, "starts_relaxed": {"by the learned potential": 16, "by DFT, until clearly higher": 6}, "in_PBE0-D3(BJ)": {"bonds_to_the_centre": [{"ligand": "CO", "count": 2, "distances_Å": {"Co–C": 1.808}, "bond_order": 0.74, "relaxed_force_constant_N_per_m": 226, "ligand's_intrinsic_charge_e": -0.16}, {"ligand": "NO", "count": 1, "distances_Å": {"Co–N": 1.682}, "bond_order": 0.94, "relaxed_force_constant_N_per_m": 304, "ligand's_intrinsic_charge_e": -0.35}], "angles_degrees": {"C–Co–C": [108], "C–Co–N": [121]}, "centre's_charge_e": {"intrinsic": 0.67, "Bader": 0.75}, "centre's_intrinsic_spin_population": 1.34, "dipole_moment_D": 1.57, "highest_filled_level_eV": -6.55, "orbital_gap_eV": 3.68, "zero_point_energy_kJ_per_mol": 61.1, "entropy_at_298_K_J_per_mol_K": 370, "strongest_harmonic_infrared_bands_[cm⁻¹,km/mol]": [[396, 42], [469, 74], [1877, 1024], [2114, 1407], [2177, 461]], "atoms_Å": "Co 0.000 0.000 0.000; C -0.309 1.130 -1.377; O -0.464 1.918 -2.178; C 1.664 -0.680 -0.195; O 2.744 -1.023 -0.256; N -0.623 0.320 1.529; O -0.992 0.613 2.592"}}, {"species": "PEt3", "name": "triethylphosphine", "formula": "C6H15P", "smiles": "CCP(CC)CC", "spin": "singlet"}], "notes_on_the_results": {"doubts": ["Without the double hybrid the functionals' values of the reaction energy still span 59 kJ/mol, and no CCSD(T) decides between them.", "The reaction energy by ωB97M(2) lies 90 kJ/mol outside the range of ωB97M-V, PBE0-D3(BJ) and r²SCAN-D4. Either side may be wrong, as where one determinant describes a species badly.", "In ωB97M-V, Co(CO)2(NO)(PEt3) is a mixture of spins (⟨S²⟩ is 0.50, against 0.00 for a pure singlet), and its energy isn't corrected for that.", "The DFT code warned of Co(CO)2(NO)(PEt3) in r²SCAN-D4 (changed spin), so that method's value is less sure.", "In ωB97M-V, Co(CO)2(NO) is a mixture of spins (⟨S²⟩ is 1.05, against 0.00 for a pure singlet), and its energy isn't corrected for that.", "The DFT code warned of Co(CO)2(NO) in r²SCAN-D4 (changed spin), so that method's value is less sure."]}, "run_times": ["search over shapes, conformers and spins, with the learned potential OrbMol-v2, 3 runs (7 to 29 atoms): 37 to 272 s each on 4 vCPUs (AMD EPYC).", "PBE0-D3(BJ) relaxations and vibrations, in the DFT code (29 atoms): 2,362 s on 16 vCPUs (AMD EPYC).", "single points in four functionals, with PBE0's charges and bond orders, in the DFT code (29 atoms): 603 s on 16 vCPUs (AMD EPYC).", "PBE0-D3(BJ) relaxations and vibrations, in the DFT code (7 atoms): 2,019 s on 4 vCPUs (AMD EPYC).", "single points in four functionals, with PBE0's charges and bond orders, in the DFT code (7 atoms): 264 s on 4 vCPUs (AMD EPYC).", "PBE0-D3(BJ) relaxations and vibrations, in the DFT code (22 atoms): 71 s on 8 vCPUs (AMD EPYC).", "single points in four functionals, with PBE0's charges and bond orders, in the DFT code (22 atoms): 69 s on 8 vCPUs (AMD EPYC).", "CCSD(T) in a triple-zeta basis, and MP2 in a quadruple-zeta one, in the DFT code (29 atoms): 237 s on one H200.", "CCSD(T) in a triple-zeta basis, and MP2 in a quadruple-zeta one, in the DFT code (29 atoms): 262 s on one H100.", "CCSD(T) in a triple-zeta basis, and MP2 in a quadruple-zeta one, in the DFT code, 2 runs (7 atoms): 243 to 324 s each on 8 vCPUs (AMD EPYC).", "CCSD(T) in a triple-zeta basis, and MP2 in a quadruple-zeta one, in the DFT code (22 atoms): 247 s on 16 vCPUs (AMD EPYC).", "PBE0-D3(BJ) single points of the two unrelaxed fragments, in the DFT code (7 atoms): 41 s on 8 vCPUs (AMD EPYC)."]}